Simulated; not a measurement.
{"formula": "Tl3La2NpTe6", "space_group": "C2/m", "property": "magnetic ground state among collinear orders", "method": {"name": "r²SCAN+rVV10", "program": "dft", "known_error": "On compounds of Ce, Yb and the actinides in our tests, it told rightly whether a magnet has a net moment or is an antiferromagnet in 29 of 41, and gave moments to 30 of 43 that have no magnetic order."}, "notes": ["The moments are spins alone, and a site's is that within a sphere whose radius is about 0.4 of its atom's shortest bond.", "The values with spin–orbit coupling rest on a further run, with no atom moved and the spins started along c. All the others leave it out. A small change in an actinide's spin doesn't show that the coupling matters little.", "A partly filled 5f shell has several states in r²SCAN, and a calculation can end in one that is up to 0.1 eV per atom above the lowest, with another gap and another ranking of the magnetic orders.", "The moments on neptunium are the spins alone, without the orbital moment, which opposes the spin and is usually as large or larger. The real moments on neptunium, and their order, may be quite different, or they may vanish.", "With moments on an open 5f shell, the gap in r²SCAN+rVV10 was typically one to two thirds of HSE06's in our tests, both without spin–orbit coupling, which may narrow them.", "With spin–orbit coupling a gap in r²SCAN+rVV10 is usually too narrow, so it needn't be nearer the real one than the gap without."], "caution": "Some of these results are doubtful; see the notes after them.", "values": {"magnetic_order": "antiferromagnetic", "kind_of_order_is_decided_in_this_method": false, "net_moment_μB_per_formula_unit": 0.0, "site_moments_μB": {"Np": [3.83, -3.83]}, "with_spin_orbit": {"sizes_of_spin_moments_μB": {"Np": 3.71}}, "without_it_on_the_same_k_points": {"sizes_of_spin_moments_μB": {"Np": 3.83}}, "list_of_orders": [{"order": "the ground state's order (spins opposed in all of the Np–Np pairs at 7.97 Å and all at 8.46 Å)", "energy_meV_per_magnetic_atom": -0.6}, {"order": "spins opposed in half of the Np–Np pairs at 7.97 Å and none at 8.46 Å", "energy_meV_per_magnetic_atom": -0.6}, {"order": "spins opposed in none of the Np–Np pairs at 7.97 Å and all at 8.46 Å", "energy_meV_per_magnetic_atom": -0.4}, {"order": "spins opposed in half of the Np–Np pairs at 7.97 Å and all at 8.46 Å", "energy_meV_per_magnetic_atom": -0.4}, {"order": "parallel spins", "energy_meV_per_magnetic_atom": 0}]}, "structure": {"cell": {"a": 7.969, "b": 13.801, "c": 8.458, "beta": 108.3}, "sites": [["Tl", "2a", 0, 0, 0], ["Tl", "4g", 0, 0.3322, 0], ["La", "4h", 0, 0.1665, 0.5], ["Np", "2d", 0, 0.5, 0.5], ["Te", "4i", 0.247, 0, 0.7248], ["Te", "8j", 0.2384, 0.3359, 0.7232]], "relaxed_in": "r²SCAN+rVV10", "starting_structure": "a calculated one from the Alexandria database"}, "ground_state": {"method": "r²SCAN+rVV10", "program": "dft", "energy_above_hull_meV_per_atom": 1}, "notes_on_the_results": {"notes": ["By their coarse meshes of k-points, the list's energies can be several meV off.", "The magnetic order is undecided, since the lowest states are too close to rank with confidence. One of them has a net moment of 4.0 μB per formula unit, and the values are for another. Spins are opposed in 2/3 of the Np–Np pairs at 7.97 Å and in all at 8.46 Å. With its spins parallel, the net moment is 4.00 μB per formula unit, which counts the spin outside the spheres too. The spins lie 8.0 Å or more apart and hardly couple, so they would be paramagnetic at all but the lowest temperatures.", "This is the lowest state found from six collinear starts. The list's distances and energies, per Np, are from rougher runs with fewer k-points, on the structure relaxed from parallel spins. With the full k-points, and relaxed only where that promised a gain, this state lies 0.4 meV per Np below parallel spins. Relaxing this order promised next to no gain, so its structure is the one to which the parallel start relaxed. The gap depends on the order: in r²SCAN+rVV10 and on the same k-points, another state, with a net moment of 4.0 μB per formula unit, has a gap that is 0.07 eV narrower. The list leaves out further states, from −0.1 up.", "The ground state's band edges weren't searched for again with spin–orbit coupling, so its gap with that may be too wide."]}}